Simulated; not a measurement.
{"formula": "Ca2Pt3O8", "space_group": "C2/m", "property": "electric field gradients and quadrupole couplings", "method": {"name": "r²SCAN", "program": "dft", "known_error": "In our tests on 74 crystals, 83 quadrupole couplings of various elements lay typically 10% from the measured ones, and within 25% four times in five, though small ones can be far off."}, "notes": ["The gradients are for atoms at rest. Vzz is the tensor's principal value of largest size. A coupling is the size of eQVzz/h, for the isotope's tabulated quadrupole moment Q (Stone, IAEA, INDC(NDS)-0833, 2021). A site's number counts its element's sites in the structure's order.", "Spin–orbit coupling is left out, which can move the gradients at and beside Pt. In our tests it moved some heavy elements' by next to nothing, and Bi's in Bi₂Se₃ by over half.", "The remaining notes are on the crystal's structure and ground state.", "In our tests on compounds of Rh, Ir, Pd, Pt or Au with oxygen or a halogen, the gap in r²SCAN was typically 30 to 50% narrower than HSE06's, which may itself be too wide."], "caution": "Some of these results are doubtful; see the notes after them.", "values": {"sites": {"Ca": {"Vzz_1e21_V_per_m2": -2.73, "asymmetry": 0.44, "isotope": "43Ca", "quadrupole_coupling_size_MHz": 2.69, "highest_NQR_line_MHz": 0.565}, "Pt1": {"Vzz_1e21_V_per_m2": null}, "Pt2": {"Vzz_1e21_V_per_m2": null}, "O1": {"Vzz_1e21_V_per_m2": -6.95, "asymmetry": 0.2, "Vzz_axis": "at 69° to its shortest bond (to Pt)", "isotope": "17O", "quadrupole_coupling_size_MHz": 4.3, "highest_NQR_line_MHz": 1.28}, "O2": {"Vzz_1e21_V_per_m2": -16.1, "asymmetry": 0.49, "Vzz_axis": "at 89° to its shortest bond (to Pt)", "isotope": "17O", "quadrupole_coupling_size_MHz": 9.98, "highest_NQR_line_MHz": 2.87}, "O3": {"Vzz_1e21_V_per_m2": -13.3, "asymmetry": 0.53, "Vzz_axis": "at 86° to its shortest bond (to Pt)", "isotope": "17O", "quadrupole_coupling_size_MHz": 8.26, "highest_NQR_line_MHz": 2.36}}}, "structure": {"cell": {"a": 11.018, "b": 6.231, "c": 5.289, "beta": 110.29}, "sites": [["Ca", "4i", 0.2812, 0, 0.8451], ["Pt", "2a", 0, 0, 0], ["Pt", "4h", 0, 0.2537, 0.5], ["O", "4i", 0.097, 0, 0.4056], ["O", "4i", 0.3989, 0, 0.5644], ["O", "8j", 0.1083, 0.223, 0.8951]], "relaxed_in": "r²SCAN", "starting_structure": "a calculated one from the Alexandria database"}, "ground_state": {"method": "r²SCAN", "program": "dft", "energy_above_hull_meV_per_atom": 19, "magnetic_order": "none"}, "notes_on_the_results": {"notes": ["In 10²¹ V/m², Vzz comes out as +21.4 (asymmetry 0.19) at Pt1 and −13.0 (asymmetry 0.68) at Pt2. That isn't given as a value, since it's what is left of large parts that cancel, on which our codes have disagreed.", "By Löwdin's projections, O1's p orbital along the axis of Vzz holds 1.74 electrons, and the two across it 1.58 each on average; O2's p orbital along the axis of Vzz holds 1.90 electrons, and the two across it 1.51 each on average; O3's p orbital along the axis of Vzz holds 1.86 electrons, and the two across it 1.55 each on average. These counts move charge from anions to cations, so they compare only between sites with like neighbours, and to about 0.03 electron. In our tests such counts followed large changes of a gradient, but not always those of about 10%.", "The remaining notes are on the crystal's structure and ground state.", "The crystal lies 19 meV per atom above another structure of this formula, a measured one (COD 1541069) in space group R-3m."]}, "run_times": {"this_property": ["r²SCAN single point with electric field gradients (13 atoms, 216 k-points): 16 s on 4 vCPUs (AMD EPYC).", "r²SCAN single point (13 atoms, 216 k-points): 21 s on 4 vCPUs (AMD EPYC).", "Together these used 2.5 vCPU-minutes."]}}